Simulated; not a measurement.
{"formula": "SrAg2TiF8", "space_group": "P2/m", "property": "relaxed structure and formation energy", "method": {"name": "r²SCAN", "program": "dft", "known_error": "On oxides and halides in our tests, it missed measured formation enthalpies by 0.07 eV per atom and volumes by 1% on average. Its competing phases and elements may have used any of our builds. Put on one zero, their energies agreed within 0.13 meV per atom in nine of ten, but about one magnetic run in fifty ended in another state."}, "notes": ["The hull is built from a list of measured and predicted phases of these elements, in the same method. Most of those were relaxed by a learned potential and then loosely by DFT, which in a few left the potential's cell as it was.", "In our tests the cohesive energies of 22 transition metals missed by 0.4 eV per atom on average, and a compound carries its elements' errors in proportion.", "A label such as F1 counts that element's sites, in the structure's order.", "Our list of phases has no other structure of this formula, so none was compared.", "r²SCAN puts Cu's and Ag's filled d levels too high, so such a compound's gap is typically 1 to 2 eV too narrow, and can close."], "values": {"formation_energy_eV_per_atom": -2.948, "energy_above_hull_meV_per_atom": 64, "cohesive_energy_eV_per_atom": 4.55, "band_gap_eV": 1.92, "gap_is_direct": false, "least_direct_gap_eV": 2.01, "density_g_per_cm3": 4.68, "volume_Å3_per_atom": 14.89, "magnetic_order": "none", "dimensions_of_bonding": 3, "is_polar": false, "nearest_neighbours_Å": {"Ti–F": 1.86, "Ag–F": 2.36, "Sr–F": 2.43}, "neighbours": {"Ag": "6 F (2 at 2.36, 2 at 2.49 and 2 at 2.51 Å)", "Sr": "8 F (2 at 2.43, 4 at 2.57 and 2 at 2.71 Å)", "Ti": "6 F (2 at 1.86 and 4 at 1.89 Å) [TiF₆ octahedron, angles 84 to 96°]", "F1": "2 Ag at 2.36 Å and 2 Sr at 2.43 and 2.71 Å", "F2": "1 Ti at 1.86 Å and 2 Ag at 2.49 Å", "F3": "1 Ti at 1.89 Å, 1 Ag at 2.51 Å and 1 Sr at 2.57 Å"}, "shortest_distances_of_other_pairs_Å": {"Ag–Ag": 3.59, "Sr–Ti": 3.65, "Ag–Ti": 3.85, "Ag–Sr": 3.87}, "lowest_mixture_of_other_formulas": [{"formula": "Ag2TiF6", "space_group": "P-31m", "share_of_atoms": 0.75, "formation_energy_eV_per_atom": -2.602, "structure_is_by_analogy": true}, {"formula": "SrF2", "space_group": "Fm-3m", "share_of_atoms": 0.25, "formation_energy_eV_per_atom": -4.24, "structure_is_from": "the Materials Project"}], "energy_above_that_mixture_meV_per_atom": 64}, "structure": {"cell": {"a": 4.372, "b": 7.307, "c": 5.617, "beta": 95.18}, "sites": [["Ag", "2i", 0, 0.2542, 0], ["Sr", "1g", 0.5, 0, 0.5], ["Ti", "1h", 0.5, 0.5, 0.5], ["F", "2m", 0.0106, 0, 0.2595], ["F", "2n", 0.141, 0.5, 0.2956], ["F", "4o", 0.3763, 0.3069, 0.6942]], "relaxed_in": "r²SCAN", "before_relaxation": {"source": "a calculated one from the Alexandria database", "space_group": "P2/m", "cell": {"a": 4.581, "b": 7.327, "c": 5.769, "beta": 93.82}, "sites": [["Ag", "2i", 0, 0.2539, 0], ["Sr", "1g", 0.5, 0, 0.5], ["Ti", "1h", 0.5, 0.5, 0.5], ["F", "2m", 0.0532, 0, 0.2574], ["F", "2n", 0.167, 0.5, 0.2907], ["F", "4o", 0.3586, 0.3061, 0.6838]]}}, "notes_on_the_results": {"notes": ["DFT reaches this structure both by itself and after a learned potential has taken the relaxation's first steps. No distortion of lower symmetry was looked for, except any that an order of spins or orbitals brings, so the crystal may be unstable against one.", "Through its 6 F, Ag shares edges with 2 Ag and 2 Sr, and corners with 2 Sr and 4 Ti. Through its 8 F, Sr shares edges with 4 Ag, 2 Sr and 2 Ti, and corners with 4 Ag. Through its 6 F, Ti shares edges with 2 Sr, and corners with 8 Ag.", "The formation energy is relative to fcc Ag, fcc Sr (ferromagnetic in r²SCAN, unlike the real metal; the moments lower that metal by about 8 meV per Sr atom), ω-Ti (lower in r²SCAN than its usual form) and F₂ molecules.", "No moments survive from a start with parallel spins.", "The band gap is indirect, from the zone-boundary point k = (0.5, 0, 0) to the zone-boundary point k = (0.5, 0, −0.5). The least direct gap lies at the zone-boundary point k = (0.5, 0, 0). Here k is in the reciprocal axes of the conventional cell."]}, "run_times": {"relaxation_and_ground_state": ["The learned potential PET-MAD, first guess at the structure, which DFT may not use (12 atoms): 13 s on 4 vCPUs (Intel Xeon).", "r²SCAN single point, 3 runs (12 atoms): from 12 s (48 k-points, spin-polarised) to 16 s (224 k-points) on 4 vCPUs (AMD EPYC), summing to 41 s.", "r²SCAN relaxation, 2 runs (12 atoms): 12 s (36 k-points, 6 steps) and 13 s (48 k-points, 5 steps) on 4 vCPUs (AMD EPYC).", "r²SCAN single point with band energies (12 atoms, 48 k-points, bands at 126 k-points): 13 s on 16 vCPUs (AMD EPYC).", "r²SCAN single point with band energies (12 atoms, 48 k-points, bands at 17 k-points): 10 s on 4 vCPUs (AMD EPYC).", "Together these used 9.4 vCPU-minutes."]}}